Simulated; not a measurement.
{"formula": "RbGeB3O7", "space_group": "Pna2_1", "property": "electric field gradients and quadrupole couplings", "method": {"name": "r²SCAN", "program": "dft", "known_error": "In our tests on 74 crystals, 83 quadrupole couplings of various elements lay typically 10% from the measured ones, and within 25% four times in five, though small ones can be far off."}, "notes": ["The gradients are for atoms at rest. Vzz is the tensor's principal value of largest size. A coupling is the size of eQVzz/h, for the isotope's tabulated quadrupole moment Q (Stone, IAEA, INDC(NDS)-0833, 2021). A site's number counts its element's sites in the structure's order.", "The remaining notes are on the crystal's structure and ground state.", "The gap in r²SCAN is typically 20 to 30% too narrow, by our tests."], "caution": "Some of these results are doubtful; see the notes after them.", "values": {"sites": {"Rb": {"Vzz_1e21_V_per_m2": -3.47, "asymmetry": 0.75, "isotope": "87Rb", "quadrupole_coupling_size_MHz": 11.2, "highest_NQR_line_MHz": 6.09}, "Ge": {"Vzz_1e21_V_per_m2": -5.42, "asymmetry": 0.87, "isotope": "73Ge", "quadrupole_coupling_size_MHz": 25.7, "highest_NQR_line_MHz": 4.01}, "B1": {"Vzz_1e21_V_per_m2": 0.31, "asymmetry": 0.63, "Vzz_axis": "at 89° to its shortest bond (to O)", "isotope": "11B", "quadrupole_coupling_size_MHz": 0.302, "highest_NQR_line_MHz": 0.161}, "B2": {"Vzz_1e21_V_per_m2": 2.59, "asymmetry": 0.17, "Vzz_axis": "at 90° to its shortest bond (to O)", "isotope": "11B", "quadrupole_coupling_size_MHz": 2.54, "highest_NQR_line_MHz": 1.27}, "B3": {"Vzz_1e21_V_per_m2": 2.5, "asymmetry": 0.24, "Vzz_axis": "at 88° to its shortest bond (to O)", "isotope": "11B", "quadrupole_coupling_size_MHz": 2.45, "highest_NQR_line_MHz": 1.24}, "O1": {"Vzz_1e21_V_per_m2": 8.08, "asymmetry": 0.32, "isotope": "17O", "quadrupole_coupling_size_MHz": 5.0, "highest_NQR_line_MHz": 1.47}, "O2": {"Vzz_1e21_V_per_m2": 10.9, "asymmetry": 0.71, "isotope": "17O", "quadrupole_coupling_size_MHz": 6.73, "highest_NQR_line_MHz": 1.87}, "O3": {"Vzz_1e21_V_per_m2": 8.51, "asymmetry": 0.26, "isotope": "17O", "quadrupole_coupling_size_MHz": 5.27, "highest_NQR_line_MHz": 1.56}, "O4": {"Vzz_1e21_V_per_m2": 11.3, "asymmetry": 0.62, "isotope": "17O", "quadrupole_coupling_size_MHz": 6.99, "highest_NQR_line_MHz": 1.97}, "O5": {"Vzz_1e21_V_per_m2": 9.51, "asymmetry": 0.55, "isotope": "17O", "quadrupole_coupling_size_MHz": 5.89, "highest_NQR_line_MHz": 1.68}, "O6": {"Vzz_1e21_V_per_m2": 7.86, "asymmetry": 0.37, "isotope": "17O", "quadrupole_coupling_size_MHz": 4.86, "highest_NQR_line_MHz": 1.42}, "O7": {"Vzz_1e21_V_per_m2": 10.6, "asymmetry": 0.21, "isotope": "17O", "quadrupole_coupling_size_MHz": 6.58, "highest_NQR_line_MHz": 1.96}}}, "structure": {"cell": {"a": 9.402, "b": 9.477, "c": 6.974}, "sites": [["Rb", "4a", 0.0166, 0.1729, 0], ["Ge", "4a", 0.241, 0.6007, 0.0175], ["B", "4a", 0.026, 0.2756, 0.5524], ["B", "4a", 0.1506, 0.4254, 0.3113], ["B", "4a", 0.1763, 0.4829, 0.6427], ["O", "4a", 0.0616, 0.3187, 0.3554], ["O", "4a", 0.0861, 0.1353, 0.5916], ["O", "4a", 0.0846, 0.3799, 0.6922], ["O", "4a", 0.1273, 0.7374, 0.0771], ["O", "4a", 0.1916, 0.4385, 0.1229], ["O", "4a", 0.2037, 0.5151, 0.4503], ["O", "4a", 0.2511, 0.0669, 0.2691]], "relaxed_in": "r²SCAN", "starting_structure": "a measured one from the Crystallography Open Database"}, "ground_state": {"method": "r²SCAN", "program": "dft", "energy_above_hull_meV_per_atom": 0, "magnetic_order": "none"}, "notes_on_the_results": {"notes": ["By Löwdin's projections, B1's p orbital along the axis of Vzz holds 0.58 electrons, and the two across it 0.59 each on average; B2's p orbital along the axis of Vzz holds 0.52 electrons, and the two across it 0.62 each on average; B3's p orbital along the axis of Vzz holds 0.52 electrons, and the two across it 0.61 each on average. These counts move charge from anions to cations, so they compare only between sites with like neighbours, and to about 0.03 electron. In our tests an imbalance of under 0.2 electron followed the gradient poorly.", "Where the asymmetry is near 1, Vzz's sign and axis say little."]}, "run_times": {"this_property": ["r²SCAN single point with electric field gradients (48 atoms, 72 k-points): 25 s on 16 vCPUs (AMD EPYC).", "r²SCAN single point (48 atoms, 72 k-points): 47 s on 16 vCPUs (AMD EPYC).", "Together these used 19 vCPU-minutes."]}}